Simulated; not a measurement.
{"formula": "Ca3Mg2Cu2Sb4", "space_group": "P-3m1", "property": "Bader charges", "method": {"name": "r²SCAN+rVV10, with Bader's analysis of the density", "program": "our DFT code", "known_error": "In our tests on over 100 crystals, our DFT code's and VASP's mean charges of an element differed by 0.01 e in the median, and by about 0.3 e at most, in perchlorates, where our DFT code's match a calculation with all the electrons."}, "notes": ["Sites are numbered by element in the order of the structure's list, and are given only where an element's atoms differ by 0.05 e or more.", "A Bader charge is not an oxidation state: in a salt it's usually smaller, and in an alloy it also counts how the atoms share the space.", "Our own script averages the atoms' charges, and gives any maximum of the density on a bond between two like atoms of a non-metal or metalloid to those atoms.", "The values leave out spin–orbit coupling.", "The remaining notes are on the crystal's structure and ground state.", "With spin–orbit coupling a gap in r²SCAN+rVV10 is usually too narrow, so it needn't be nearer the real one than the gap without."], "caution": "The crystal's structure or ground state is in some doubt; see the notes after the results.", "structure": {"cell": {"a": 4.508, "c": 15.697}, "sites": [["Ca", "1a", 0, 0, 0], ["Ca", "2c", 0, 0, 0.2564], ["Mg", "2d", "1/3", "2/3", 0.4381], ["Cu", "2d", "1/3", "2/3", 0.8702], ["Sb", "2d", "1/3", "2/3", 0.1278], ["Sb", "2d", "1/3", "2/3", 0.6244]], "relaxed_in": "r²SCAN+rVV10", "starting_structure": "a calculated one from the Alexandria database"}, "values": {"mean_charges_e": {"Ca": 1.43, "Mg": 1.56, "Cu": -0.24, "Sb": -1.73}, "charges_of_unlike_sites_e": {"Sb1": -1.2, "Sb2": -2.27}, "mean_basin_volumes_Å3": {"Ca": 14.7, "Mg": 7.2, "Cu": 19.3, "Sb": 44.8}}, "ground_state": {"method": "r²SCAN+rVV10", "program": "our DFT code", "energy_above_hull_meV_per_atom": 13, "magnetic_order": "none"}, "notes_on_the_results": {"notes": ["The remaining notes are on the crystal's structure and ground state.", "In r²SCAN+rVV10, a gap as narrow as this crystal's is often half the real one, or less."]}, "run_times": {"this_property": ["Our DFT code, r²SCAN+rVV10 single point with Bader charges (11 atoms, 192 k-points): 28 s on 4 vCPUs (AMD EPYC)."]}}